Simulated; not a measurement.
{"formula": "Mg6GaBi", "space_group": "Amm2", "property": "electric field gradients and quadrupole couplings", "method": {"name": "r²SCAN", "program": "dft", "known_error": "In our tests on 74 crystals, 83 quadrupole couplings of various elements lay typically 10% from the measured ones, and within 25% four times in five, though small ones can be far off."}, "notes": ["The gradients are for atoms at rest. Vzz is the tensor's principal value of largest size. A coupling is the size of eQVzz/h, for the isotope's tabulated quadrupole moment Q (Stone, IAEA, INDC(NDS)-0833, 2021, and for Bi arXiv:2503.19488). A site's number counts its element's sites in the structure's order. The gradients are calculated with harder PAW data than usual, which can change the gradients at elements other than Bi by about a tenth.", "Spin–orbit coupling is left out, which can move the gradients at and beside Bi. In our tests it moved some heavy elements' by next to nothing, and Bi's in Bi₂Se₃ by over half."], "caution": "Some of these results are doubtful; see the notes after them.", "values": {"sites": {"Mg1": {"Vzz_1e21_V_per_m2": 0.41, "asymmetry": 0.08, "isotope": "25Mg", "quadrupole_coupling_size_MHz": 1.98, "highest_NQR_line_MHz": 0.594}, "Mg2": {"Vzz_1e21_V_per_m2": 0.63, "asymmetry": 0.31, "isotope": "25Mg", "quadrupole_coupling_size_MHz": 3.03, "highest_NQR_line_MHz": 0.893}, "Mg3": {"Vzz_1e21_V_per_m2": -0.63, "asymmetry": 0.09, "isotope": "25Mg", "quadrupole_coupling_size_MHz": 3.02, "highest_NQR_line_MHz": 0.904}, "Mg4": {"Vzz_1e21_V_per_m2": 0.88, "asymmetry": 0.83, "isotope": "25Mg", "quadrupole_coupling_size_MHz": 4.23, "highest_NQR_line_MHz": 1.15}, "Ga": {"Vzz_1e21_V_per_m2": -3.78, "asymmetry": 0.48, "isotope": "69Ga", "quadrupole_coupling_size_MHz": 15.6, "highest_NQR_line_MHz": 8.1}, "Bi": {"Vzz_1e21_V_per_m2": -14.6, "asymmetry": 0.59, "Vzz_axis": "along b (towards a neighbouring Mg)", "isotope": "209Bi", "quadrupole_coupling_size_MHz": 149, "highest_NQR_line_MHz": 24.1}}}, "structure": {"cell": {"a": 5.186, "b": 6.194, "c": 11.259}, "sites": [["Mg", "2a", 0, 0, 0], ["Mg", "2b", 0.5, 0, 0.1654], ["Mg", "4d", 0, 0.2472, 0.2478], ["Mg", "4e", 0.5, 0.2444, 0.423], ["Ga", "2a", 0, 0, 0.4696], ["Bi", "2b", 0.5, 0, 0.674]], "relaxed_in": "r²SCAN", "starting_structure": "a calculated one from the Materials Project"}, "ground_state": {"method": "r²SCAN", "program": "dft", "energy_above_hull_meV_per_atom": 127, "magnetic_order": "none"}, "notes_on_the_results": {"notes": ["By Löwdin's projections, Bi's p orbital along the axis of Vzz holds 1.55 electrons, and the two across it 1.42 each on average. These counts move charge from anions to cations, so they compare only between sites with like neighbours, and to about 0.03 electron. In our tests an imbalance of under 0.2 electron followed the gradient poorly.", "At Mg1, Mg2, Mg3, Mg4 and Ga, a coarser mesh of k-points may change the gradient by up to a quarter, or by 0.04 × 10²¹ V/m² where it is small.", "Where the asymmetry is near 1, Vzz's sign and axis say little."]}, "run_times": {"this_property": ["r²SCAN single point with electric field gradients, 2 runs (8 atoms, 800 eV cutoff): 41 s (1,152 k-points) and 65 s (2,200 k-points) on 16 vCPUs (Intel Xeon).", "r²SCAN single point (8 atoms, 504 k-points): 27 s on 4 vCPUs (AMD EPYC).", "Together these used 30 vCPU-minutes."]}}